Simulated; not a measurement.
{"formula": "FeV3O8", "space_group": "C2", "property": "effective masses", "method": {"name": "r²SCAN+U without spin–orbit coupling or phonons, as the bare bands' conductivity masses, averaged over each edge's carriers at 300 K", "program": "The DFT code and BoltzTraP2 26.3.1", "known_error": "We have no test on magnets, whose masses depend strongly on the functional and the U."}, "notes": ["A carrier's mass is the harmonic mean over directions.", "The distance to the next band is the least at one k-point, among the states within 0.1 eV of the edge.", "A density-of-states mass is that of one band with both spins which would hold as many carriers.", "The moments are held in their order, which a real crystal may have lost at 300 K. Another order, even of nearly the same energy, can halve or double a heavy mass.", "These masses can depend strongly on the U, and with the same U two codes differed by a quarter in one of our tests. Real carriers in such a crystal may hop as small polarons, which are left out.", "Coordinates of k are in the reciprocal axes of the conventional cell.", "The remaining notes are on the crystal's structure and ground state.", "In our tests on oxides, the gap in r²SCAN with a U missed measured ones by 0.5 eV on average, and was about as often too wide as too narrow.", "r²SCAN+U can choose the wrong magnetic order, or give one to a crystal that really has none."], "caution": "Some of these results are doubtful; see the notes after them.", "values": {"electron_mass_mₑ": 2.2, "electron_masses_by_direction_mₑ": {"along c": 1.4, "along b": 2.9, "along a": 3.1}, "electron_density_of_states_mass_mₑ": 1.7, "effective_density_of_conduction_states_at_300_K_per_cm3": 5.4e+19, "conduction_bottom_at": "zone-boundary point k = (0, 0, 0.5)", "distance_to_the_next_conduction_band_of_its_spin_eV": 0.01, "distance_to_the_conduction_bottom_of_the_other_spin_eV": 0.89, "hole_mass_mₑ": 1.2, "hole_masses_by_direction_mₑ": {"at 8° from the normal to the bc plane": 0.84, "along b": 0.99, "at 8° from c": 3.8}, "hole_density_of_states_mass_mₑ": 0.83, "effective_density_of_valence_states_at_300_K_per_cm3": 1.9e+19, "valence_top_at": "zone-boundary point k = (0, 1, 0.5)", "distance_to_the_next_valence_band_of_its_spin_eV": 0.32, "distance_to_the_valence_top_of_the_other_spin_eV": 2.63}, "structure": {"cell": {"a": 8.136, "b": 8.177, "c": 8.127, "beta": 90.16}, "sites": [["Fe", "2a", 0, 0, 0], ["V", "2b", 0, 0.5248, 0.5], ["V", "4c", 0.2375, 0.2617, 0.7523], ["O", "4c", 0.1032, 0.131, 0.8444], ["O", "4c", 0.1274, 0.6525, 0.3668], ["O", "4c", 0.1306, 0.3957, 0.6292], ["O", "4c", 0.1563, 0.8681, 0.1021]], "relaxed_in": "r²SCAN+U (U = 2.5 eV on Fe and 1 eV on V)", "starting_structure": "a calculated one from the Alexandria database"}, "ground_state": {"method": "r²SCAN+U", "program": "dft", "energy_above_hull_meV_per_atom": 91, "magnetic_order": "ferrimagnetic"}, "notes_on_the_results": {"notes": ["The gap of these bands, 0.24 eV, is well under HSE06's, 0.99, but HSE06 can overstate the gaps of such compounds, so either may be the nearer.", "The real crystal may be a metal, without these band edges.", "The remaining notes are on the crystal's structure and ground state.", "The crystal's relaxation began in space group P1 with 12 atoms in the primitive cell, and ended within 0.03 Å of the higher symmetry of space group C2.", "Another structure of this formula, one from Alexandria in space group P-1, lies 73 meV per atom below the crystal."]}, "run_times": {"this_property": ["r²SCAN+U single point with band energies, 5 runs (12 atoms, 150 k-points, spin-polarised): from 43 s to 94 s (both of those: bands at 320 k-points) on 16 vCPUs, summing to 6.1 min.", "BoltzTraP2, band interpolation and Boltzmann transport (12 atoms, 6 bands, 617 irreducible k-points): 6 s on 4 vCPUs (AMD EPYC).", "Together these used 98 vCPU-minutes."]}}